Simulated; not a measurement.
{"formula": "LiB6C", "space_group": "Amm2", "property": "refractive index and optical absorption", "method": {"name": "r²SCAN by independent particles, moved to HSE06's gap, without excitons, local fields, phonons or spin–orbit coupling", "program": "dft", "known_error": "In our tests on 54 crystals with direct gaps over 1.2 eV, it missed the refractive index measured below the gap by 3% on average, while Abbe numbers were about a quarter too high, and absorption near the edge was often only half the measured."}, "notes": ["The onsets share the error of HSE06's gap. In our tests on 150 semiconductors to which it gave 1 to 4 eV, HSE06 missed the measured gap by 0.3 eV on average, and was up to about 1 eV too narrow in ionic ones.", "The remaining notes are on the crystal's structure and ground state.", "The gap in r²SCAN is typically 20 to 30% too narrow, by our tests."], "structure": {"cell": {"a": 4.693, "b": 8.987, "c": 5.635}, "sites": [["Li", "4d", 0, 0.206, 0], ["B", "4c", 0.3171, 0, 0.0634], ["B", "4c", 0.3166, 0, 0.578], ["B", "4e", 0.5, 0.1694, 0.158], ["B", "4e", 0.5, 0.169, 0.4829], ["B", "8f", 0.1937, 0.0978, 0.3214], ["C", "4c", 0.146, 0, 0.8194]], "relaxed_in": "r²SCAN", "starting_structure": "a calculated one from the Materials Project"}, "values": {"refractive_index_at_long_wavelengths": 2.62, "electronic_permittivity": 6.85, "refractive_index_at_589_nm": 2.73, "refractive_index_at_589_nm_by_polarisation": {"along a": 2.97, "along b": 2.55, "along c": 2.65}, "birefringence_at_long_wavelengths": 0.336, "birefringence_at_589_nm": 0.422, "abbe_number": null, "onset_of_direct_absorption_at_1_per_μm_eV": 3.09, "onset_above_band_gap_eV": 1.02, "onset_of_direct_absorption_at_10_per_μm_eV": 4.05, "direct_absorption_at_589_nm_per_μm": 0, "efficiency_of_an_ideal_solar_cell_0.5_μm_thick_by_direct_absorption_percent": 2.8}, "ground_state": {"method": "r²SCAN", "program": "dft", "energy_above_hull_meV_per_atom": 0, "magnetic_order": "none"}, "notes_on_the_results": {"notes": ["Every transition is moved up by 0.80 eV, which makes the least direct gap 2.35 eV, as in HSE06. The band gap in HSE06 is 2.07 eV, and without phonons nothing is absorbed between the two.", "The transition across r²SCAN's least direct gap, at Γ, is forbidden or nearly so: its Kane energy 2|p|²/m is under 0.01 eV. The first transition at that point whose mean Kane energy is 1 eV or more lies 1.02 eV higher.", "Direct absorption that is under 1 per μm, but can still matter in a thick piece, begins at the least direct gap of 2.35 eV.", "Some polarisation reaches 1 per μm at 2.95 eV, and at 4.23 eV all of them do, a spread of 1.28 eV. By axis, it is first reached at 2.95 eV along a, 4.23 eV along b and 3.68 eV along c.", "Up to 9 eV, the mean ε₂, smoothed, has peaks of 12 at 7.4 eV and 9.4 at 8.7 eV.", "The mean index rises by 0.0955 from 656 to 486 nm, for an Abbe number of 18.1, which doesn't count, since the crystal absorbs at or near those wavelengths.", "Sunlight (AM1.5G) offers 13.1 mA/cm² above the band gap of 2.07 eV, of which a film 500 nm thick on a mirror, with no reflection at its front, absorbs 1.8 by direct transitions. With only the radiative loss of a perfect absorber with that gap, a film's efficiency would be 2.8%."]}, "run_times": {"this_property": ["HSE06 single point with band energies (16 atoms, 105 k-points, bands at 5 k-points): 16 s on 16 vCPUs (AMD EPYC).", "r²SCAN single point with independent-particle optics, 2 runs (16 atoms, 150 k-points): 15 s (1 k-point for the optics, 21 empty bands) and 3.3 min (34 empty bands) on 4 vCPUs (AMD EPYC).", "Together these used 19 vCPU-minutes."]}}